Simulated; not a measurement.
{"formula": "Sr2SeBr2", "space_group": "R-3m", "property": "electric field gradients and quadrupole couplings", "method": {"name": "r²SCAN+rVV10", "program": "dft", "known_error": "In our tests on 74 crystals, 83 quadrupole couplings of various elements lay typically 10% from the measured ones, and within 25% four times in five, though small ones can be far off."}, "notes": ["The gradients are for atoms at rest. Vzz is the tensor's principal value of largest size. A coupling is the size of eQVzz/h, for the isotope's tabulated quadrupole moment Q (Stone, IAEA, INDC(NDS)-0833, 2021).", "The remaining notes are on the crystal's structure and ground state.", "The gap in r²SCAN+rVV10 is typically 20 to 30% too narrow, by our tests."], "structure": {"cell": {"a": 4.47, "c": 29.426}, "sites": [["Sr", "6c", 0, 0, 0.3942], ["Se", "3a", 0, 0, 0], ["Br", "6c", 0, 0, 0.2183]], "relaxed_in": "r²SCAN+rVV10", "starting_structure": "a calculated one from the Alexandria database"}, "values": {"sites": {"Sr": {"Vzz_1e21_V_per_m2": 1.35, "asymmetry": 0.0, "isotope": "87Sr", "quadrupole_coupling_size_MHz": 9.99, "highest_NQR_line_MHz": 1.66}, "Se": {"Vzz_1e21_V_per_m2": -1.33, "asymmetry": 0.0}, "Br": {"Vzz_1e21_V_per_m2": -1.89, "asymmetry": 0.0, "Vzz_axis": "along c", "isotope": "79Br", "quadrupole_coupling_size_MHz": 14.1, "highest_NQR_line_MHz": 7.06}}}, "ground_state": {"method": "r²SCAN+rVV10", "program": "dft", "energy_above_hull_meV_per_atom": 41, "magnetic_order": "none"}, "notes_on_the_results": {"notes": ["By Löwdin's projections, Br's p orbital along the axis of Vzz holds 1.82 electrons, and the two across it 1.80 each on average. These counts move charge from anions to cations, so they compare only between sites with like neighbours, and to about 0.03 electron. In our tests an imbalance of under 0.2 electron followed the gradient poorly."]}, "run_times": {"this_property": ["r²SCAN+rVV10 single point with electric field gradients (5 atoms, 338 k-points): 14 s on 4 vCPUs (Intel Xeon).", "r²SCAN+rVV10 single point (5 atoms, 338 k-points): 15 s on 4 vCPUs (Intel Xeon).", "Together these used 1.9 vCPU-minutes."]}}